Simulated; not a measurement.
{"formula": "In2TeO6", "space_group": "P321", "property": "point defect", "of": {"defect": "N on O's site", "site": ["O", "6g", 0.0864, 0.2059, 0.2194]}, "method": {"name": "HSE06 supercell at one k-point, with the atoms held where r²SCAN left them after a search in PBEsol, and corrected for its size", "program": "VASP 6.6.1, with our DFT code for the band gap and the permittivities, and pydefect 0.10.1 for the correction"}, "notes": ["Only the nearest neighbours are listed, so longer bonds may be left out.", "The remaining notes are on the crystal's structure and ground state.", "The gap of an oxide of Zn, Cd, In or tetravalent Sn in r²SCAN is often half the real one."], "caution": "Some of these results are doubtful; see the notes after them.", "values": {"host_band_gap_eV": 3.09, "stable_charges": null, "transition_levels": [{"charges": "+3/+2", "above_valence_band_eV": 0.58, "below_conduction_band_eV": 2.5}, {"charges": "+2/0", "above_valence_band_eV": null, "below_conduction_band_eV": null}, {"charges": "0/-1", "above_valence_band_eV": 2.53, "below_conduction_band_eV": 0.56}]}, "structure": {"cell": {"a": 8.923, "c": 4.845}, "sites": [["In", "3e", 0.3698, 0, 0], ["In", "3f", 0.7065, 0, 0.5], ["Te", "1a", 0, 0, 0], ["Te", "2d", "1/3", "2/3", 0.4913], ["O", "6g", 0.0864, 0.2059, 0.2194], ["O", "6g", 0.1285, 0.5887, 0.2677], ["O", "6g", 0.2206, 0.46, 0.7148]], "relaxed_in": "r²SCAN", "starting_structure": "a calculated one from the Materials Project"}, "ground_state": {"method": "r²SCAN", "program": "our DFT code", "energy_above_hull_meV_per_atom": 0, "magnetic_order": "none"}, "notes_on_the_results": {"notes": ["Charges from +3 to −1 were calculated, in a supercell of 81 atoms whose images lie 10.2 Å apart. There, at one mean-value k-point, away from Γ, VASP relaxed 17 defect structures with PBEsol, and then, with r²SCAN, the best at each charge that the defect held. A relaxation stops, often at its first step in the second functional, once it is predicted to gain under 4 meV more in the first or 8 meV in the second, and that gain is counted. One that runs out of steps may have up to 50 meV left. The size correction (after Kumagai and Oba) uses a static permittivity of 11.3 to 11.7 by axis. Of three sites it is on the one that is lowest at a charge of −1, by 0.17 and 0.17 eV in PBEsol. Its other charges were started only there, and on another site its levels may differ.", "VASP then ran HSE06 on five of the defect's structures and on the perfect cell, with the atoms held. Those are the states that were stable in r²SCAN or might become so, and the hybrid hasn't tested any other charge. The valence-band top is the perfect cell's highest level, moved by r²SCAN's step from its k-point to the true top, and the gap of 3.1 eV is HSE06's by our DFT code. These values leave out spin–orbit coupling, which hardly changes the ground state's gap.", "The study in r²SCAN has these doubts. The closed shell at a charge of +1 came out unstable beside a stable open one, from whose structure it wasn't started. So a lower form or spin of it may have been missed, and its energy and levels aren't settled. That charge may be the lowest in mid-gap, so the energy there isn't settled. The hybrid ran only on its structures, so a level beside a charge of +1 isn't settled here either.", "As the Fermi level rises through the gap, the defect's charge seems to go from +3 to +2, then 0, then −1. (+3/+2) lies 0.58 eV above the valence-band top and 2.50 eV below the conduction-band bottom. (+2/0) isn't settled, and came out 1.32 eV above the valence-band top and 1.77 eV below the conduction-band bottom. It takes more than one electron at once (negative U), and there the charge +1 lies 0.23 eV higher. (0/−1) lies 2.53 eV above the valence-band top and 0.56 eV below the conduction-band bottom.", "Counting from the valence-band top, the study from r²SCAN's energies, in the same gap, has (+3/+2) at 0.55 eV; (+2/0) at 1.21 eV; (0/−1) at 2.53 eV. Not all of that study's levels are settled.", "At a charge of −1, it has 1 Te at 1.92 Å and 2 In at 2.07 to 2.16 Å, where O had 1 Te at 1.92 Å and 2 In at 2.11 to 2.23 Å. At a charge of 0, with one unpaired electron and 81% of the atoms' spin on one N, it has 1 Te at 1.99 Å and 2 In at 2.12 to 2.23 Å, where O had 1 Te at 1.92 Å and 2 In at 2.11 to 2.23 Å. At a charge of +2, with one unpaired electron and 63% of the atoms' spin on one N, it has 1 O at 1.37 Å and 1 In at 2.15 Å, where O had 1 Te at 1.92 Å and 2 In at 2.11 to 2.23 Å (of which 1 In is now 2.92 Å away and 1 Te is now 2.17 Å away), and lies 0.8 Å off the site, and one O atom has moved 1.0 Å towards the defect's site. At a charge of +3, it has 1 O at 1.25 Å and 1 In at 2.18 Å, where O had 1 Te at 1.92 Å and 2 In at 2.11 to 2.23 Å (of which 1 In is now 3.12 Å away and 1 Te is now 2.18 Å away), and lies 0.8 Å off the site, and one O atom has moved 1.2 Å towards the defect's site.", "At a charge of +3, HSE06 leaves a force of 1.9 eV/Å, net of any in the perfect cell, on an atom, so that state might gain up to some tenths of an eV by relaxing.", "In the study in r²SCAN, the last hole at a charge of +3 is bound hardly more deeply, if at all, than one that traps itself in the perfect crystal, which gains 0.70 eV with its self-interaction avoided. So it may belong or pass to the host, and that charge may not be stable. HSE06 often makes so wide a gap too narrow, by a few tenths of an eV or, in the widest, by over 2 eV, so levels may lie further from one edge or both than is given, and one just inside the true gap may be missed.", "The remaining notes are on the crystal's structure and ground state.", "An estimate puts this formula's other structure higher. It rests on a stored DFT result in our DFT code's r²SCAN+rVV10, shifted by a fit to the scale of our DFT code's r²SCAN. Only the shift depends on a structure that a learned potential relaxed."], "on_the_method": {"known_error": "Only two deep acceptors' levels were checked, which were 0.06 and 0.13 eV deeper than measured."}}, "run_times": {"this_property": ["Our DFT code, r²SCAN single point (27 atoms, 36 k-points): 20 s on 4 vCPUs (Intel Xeon 6975P-C).", "Our DFT code, HSE06 single point with band energies (27 atoms, 36 k-points, bands at 1 k-point): 66 s on 16 vCPUs (AMD EPYC).", "Our DFT code, r²SCAN single point with band energies (27 atoms, 72 k-points, bands at 4 k-points): 27 s on 4 vCPUs (Intel Xeon 6975P-C).", "Our DFT code, r²SCAN DFPT Γ-point phonons, permittivity and Born charges with their ground state (27 atoms, 45 k-points, further k-points of its own for the field's response): 2.2 min on 16 vCPUs (AMD EPYC).", "pydefect, finite-size charge corrections, 22 runs: 1 to 3 s each on 4 vCPUs, summing to 47 s.", "Its runs, timed or not, include those on the perfect crystal, and the semilocal search for the defect's structures."]}}